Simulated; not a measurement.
{"formula": "AlF3", "space_group": "Pm-3m", "property": "point defect", "of": {"defect": "Al vacancy"}, "method": {"name": "r²SCAN supercell at one k-point, searched from several starting structures in PBEsol, corrected for its size, and set against HSE06's band edges", "program": "VASP 6.6.1, with our DFT code for the band edges and the permittivity, and pydefect 0.10.1 for the correction", "known_error": "This sort of defect wasn't checked systematically, but donors' levels deeper than 0.1 eV were 0.4 eV from measured ones on average, and anion vacancies' 0.6 eV; formation energies were 0.5 eV off for Schottky and Frenkel pairs, nearly all in halides, and a like calculation of neutral oxygen vacancies was 0.8 eV off."}, "notes": ["Each charge's spin was chosen at a k-point that splits degenerate levels, and in PBEsol unless another came close there, so a higher one may be the true one. Only the nearest neighbours are listed, so longer bonds may be left out.", "The remaining notes are on the crystal's structure and ground state.", "A real form can lie above another if it is made at high pressure or temperature. DFT can also misrank two forms, as r²SCAN puts rutile above anatase, and hcp Co above bcc.", "The gap of a halide in r²SCAN is typically 25 to 35% too narrow, by our tests."], "caution": "Some of these results are doubtful; see the notes after them.", "structure": {"cell": {"a": 3.596}, "sites": [["Al", "1a", 0, 0, 0], ["F", "3d", 0.5, 0, 0]], "relaxed_in": "r²SCAN", "starting_structure": "a calculated one from the Materials Project"}, "values": {"stable_charges": null, "transition_levels": null, "formation_energy_with_fermi_level_at_valence_band_top_eV": null, "formation_energy_with_fermi_level_in_mid_gap_eV": null}, "ground_state": {"method": "r²SCAN", "program": "our DFT code", "energy_above_hull_meV_per_atom": 10, "magnetic_order": "none"}, "notes_on_the_results": {"notes": ["Charges from +3 to −3 were calculated, in a supercell of 64 atoms whose images lie 10.2 Å apart. There, at one mean-value k-point, away from Γ, VASP relaxed 45 defect structures with PBEsol, and then, with r²SCAN, the best at each charge that the defect held. A relaxation stops, often at its first step in the second functional, once it is predicted to gain under 4 meV more in the first or 8 meV in the second, and that gain is counted. One that runs out of steps may have up to 50 meV left. The size correction (after Kumagai and Oba) uses a static permittivity of 4.6.", "The band edges are HSE06's, by our DFT code, 10.1 eV apart. Aligned by the mean electrostatic potential, HSE06's valence-band top lies 1.17 eV below r²SCAN's, and its conduction-band bottom 0.29 eV above r²SCAN's, whose gap is 8.66 eV with the supercell's settings. Unless it is said below, a deep level stays put while those edges move, so its depth changes by that edge's shift.", "The defect's levels aren't settled, since the perfect crystal itself gains by the distortion that the defect sets off.", "What follows is what came out all the same, and none of it is settled. Started from the distortion around one of the defect's states, the perfect supercell falls by 0.13 eV in PBEsol, and each state's energy may hold a gain of that kind. As the Fermi level rises through the gap, the defect's charge goes from +2 to +1, then 0, then −1, then −2, then −3. (+2/+1) lies 0.38 eV above the valence-band top and 9.74 eV below the conduction-band bottom. (+1/0) lies 1.52 eV above the valence-band top and 8.60 eV below the conduction-band bottom. (0/−1) lies 2.70 eV above the valence-band top and 7.42 eV below the conduction-band bottom. (−1/−2) lies 4.04 eV above the valence-band top and 6.07 eV below the conduction-band bottom. (−2/−3) lies 6.27 eV above the valence-band top and 3.84 eV below the conduction-band bottom.", "At a charge of −3, its 6 nearest F (at first 1.80 Å away) move about 0.1 Å outwards. At a charge of −2, with one unpaired electron and 93% of the atoms' spin on six F, its 6 nearest F (at first 1.80 Å away) move about 0.15 Å outwards. At a charge of −1, with two unpaired electrons and 92% of the atoms' spin on six F, its 6 nearest F (at first 1.80 Å away) move about 0.1 Å outwards. At a charge of 0, with three unpaired electrons and 91% of the atoms' spin on six F, its 6 nearest F (at first 1.80 Å away) move by under 0.05 Å on average. At a charge of +1, with four unpaired electrons and 90% of the atoms' spin on six F, one F atom nearby moves 1.6 Å, and then has 2 F at 1.90 Å.", "Formation energy, not settled: 3.98 eV with the Fermi level in mid-gap (5.46 eV at the valence-band top and −9.98 eV at the conduction-band bottom), under the conditions of growth that favour the defect most, with a chemical potential, counted from the element at 0 K, of −12.17 eV for Al, in equilibrium with F₂ gas at 1000 K and 1 bar. Under the conditions that favour it least, it costs 12.17 eV more. Where the energy is below zero, the defect would form until it had moved the Fermi level.", "At a charge of −1 the defect can capture an electron from the conduction-band bottom, which frees 6.07 eV. Its luminescence isn't settled, since its levels aren't, so these numbers are only for information. The atoms then move, by 2.5 amu^½ Å in mass-weighted distance, and give 0.97 eV to phonons, so the emission peaks at 5.10 eV. Of that relaxation, 0.58 eV is the correction for the cell's size, mostly for the ions' polarisation beyond it. The motion and its forces are only those within the cell. By the forces that set off that motion, the phonons' mean energy is 76 meV, and so the Huang–Rhys factor is 13. That makes the band 0.64 eV wide at half its height in the cold, and 0.68 eV at 300 K. The two states' parabolas cross 6.7 eV up, which is the classical barrier to capture without light. Any error in HSE06's gap passes into these energies.", "At a charge of −1 or above, the vacancy's holes can bond the anions around it in many ways. So further starting structures brought those anions together, or moved one towards the empty site. The most promising new structures, if any, were also relaxed in r²SCAN, and count where it finds them clearly lower. A still lower one isn't ruled out. Not every starting structure settled in the search for a distortion that traps a hole at a charge of −3, so a lower state at a charge of −2 may have been missed.", "These further numbers aren't settled. At a charge of −2 the search for a trapped hole found one that is bound by 7.52 eV, but without the hole that structure relaxes in PBEsol to 0.83 eV below the counted one at −3. The distortion that traps the hole costs 1.25 eV, so that its light would peak at 1.34 eV.", "The remaining notes are on the crystal's structure and ground state.", "The crystal's relaxation began in space group P321 with 12 atoms in the primitive cell, and ended within 0.03 Å of the higher symmetry of space group Pm-3m.", "The crystal lies 10 meV per atom above another structure of this formula, a measured one (COD 1000467) in space group R-3c."]}, "run_times": {"this_property": ["Our DFT code, r²SCAN single point (4 atoms, 256 k-points): 4 s on 4 vCPUs (AMD EPYC).", "Our DFT code, HSE06 single point with band energies (4 atoms, 108 k-points, bands at 1 k-point): 4 s on 16 vCPUs (AMD EPYC).", "Our DFT code, r²SCAN single point with band energies (4 atoms, 500 k-points, bands at 4 k-points): 5 s on 4 vCPUs (AMD EPYC).", "Our DFT code, r²SCAN DFPT Γ-point phonons, permittivity and Born charges with their ground state (4 atoms, 256 k-points, further k-points of its own for the field's response): 6 s on 4 vCPUs (AMD EPYC).", "pydefect, finite-size charge corrections, 59 runs: 2 to 4 s each on 4 vCPUs, summing to 2.1 min.", "Its runs, timed or not, include those on the perfect crystal, and any on an element, but not those behind its hull of competing phases."]}}